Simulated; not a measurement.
{"stack_from_the_bottom_up": "N-terminated rock-salt TaN(111) | Al-terminated CuAl2(110)", "subject": "The electrical resistance and the adhesion of a clean, sharp join of two conductors, as at the floor of a via in a chip's wiring.", "series": ["Sharp joins of CuAl2 and rock-salt TaN (what changes is their faces or their orientation, and with those the strains of the match)", "Sharp joins with N-terminated rock-salt TaN(111) (what changes is the other conductor, and with it the match of the lattices)", "Sharp joins with Al-terminated CuAl2(110) (what changes is the other conductor, and with it the match of the lattices)"], "method": {"structure": "Plane-wave PAW r²SCAN in our DFT code, at 0 K, with a smooth cutoff centred on 510 eV and no spin–orbit coupling. The slab has 107 atoms and 60 Å², with vacuum beyond it and a dipole correction. Its crystals share one plane lattice, at which each bulk was relaxed along the normal. Each lead's outer planes keep that bulk's spacing, and the upper ones move as one block. The rest was relaxed with 12 k-points in the plane and 0.2 eV of Gaussian smearing, without spin.", "search": "The search had three stages. In the first, the learned potentials PET-MAD-XS and PET-MAD tried 405 relaxations and short anneals. Those varied each crystal's translation and twin, and the number of each lead's atoms at its face (by whole formula units), which come from or go to its bulk. They kept only unmixed forms whose crystals stayed near their sites beneath their outermost atoms, of which r²SCAN relaxed 7. But this face of TaN can rebuild, so in the second stage it relaxed 7 starts that were made by a fixed rule. Under a perfect face of the conductor, one Ta atom of the outer plane, or about a third, two thirds or all of them, were lifted 1.9 Å, through the N plane. In another start that N plane was slipped sideways. One more Ta was lifted in the first stage's lowest form, and in the second's for as long as that gained. A slip that ended low was tried with the first stage's other counts of atoms too. On the relaxations' k-points the second stage's lowest ended 0.03 J/m² (1.9% of the work that is given) over the first's. A third stage followed. It held a compound lead's face at a fixed, higher count of atoms, in 11 separate runs on the same potentials, with 705 relaxations and anneals in all. Added atoms could reach further out by their own volume, but forms whose first layers mixed were set aside. One more start came from our earlier trials on this stack, with other seeds or settings. Searches like the first, with that room, went on from its lowest forms for 540 more. r²SCAN relaxed 20 new forms, among them the lowest with one more Ta lifted, and the lowest of all is given. Each of the fixed starts had one translation and twin, so a lower form may well exist, and no barrier to rebuilding was calculated. The quoted tests of the search, the relaxed depth and the occupations don't cover a rebuilt form such as this one. The faces' cuts, their orientation and the repeat were chosen, and no deeper mixing or reaction was tried.", "resistance": "Landauer transmission at zero bias between two semi-infinite perfect crystals, from plane-wave PAW DFT in our DFT code, in r²SCAN, PBEsol, LAK (the meta-GGA of Lebeda, Aschebrock and Kümmel) and PBEsol+SOC (with spin–orbit coupling), all on one structure. The junction's potential comes from a slab of 215 atoms, with about 15 Å or more of each crystal, k-points that span 38 Å or more, a Gaussian smearing of 0.1 eV and no search for lower electronic states. Each crystal's potential comes from a bulk run of its own. The plane waves fade out smoothly around 510 eV in r²SCAN, 480 eV in PBEsol, 570 eV in LAK and 480 eV in PBEsol+SOC. The conductance per area, G, is averaged over the electrons' energies at 300 K, with the atoms at rest, and is summed over 100 inequivalent k-points in r²SCAN, on a fixed mesh of 14×14. With G₁ and G₂ the perfect crystals' ballistic conductances, the specific resistance is 1/G − (1/G₁ + 1/G₂)/2, a formula that takes the arriving electrons' directions to be randomised. 1 fΩ m² is 10⁻¹⁵ Ω m².", "adhesion": "The work of adhesion parts two materials. A bare lead is left with a perfect, pure face, for which any atoms come from or go to its bulk. The lower TaN was also relaxed bare from its form in the stack, which ended 0.08 J/m² (4.5% of the work) over that face. Each half keeps the stack's plane lattice, and was shaken and relaxed by r²SCAN, with no search for reconstructions. The energies are single points with 28 k-points and 0.15 eV of smearing, extrapolated to none, each with a search for lower electronic states, which tries other magnetic orders in r²SCAN only. PBEsol and RPBE use r²SCAN's structures, scaled evenly to their own mean volume of the two leads."}, "checks_and_errors": {"resistance": "This method missed its lab check. On sharp joins of 27 pairs of elemental metals, the main method differed from the resistances measured in cold, mostly sputtered multilayers by a factor of 1.8 on average, with 16 too high, and several off by over threefold. A magnet counted by a quarter of the sum of its two spins' resistances. Without the 4 pairs that mix most in those samples the mean factor was 1.6. Where two pairs' measurements differ by over 75%, it ordered them rightly 83% of the time. Through a layer of h-BN it was many orders of magnitude under the one measurement, whose transferred sheet may not have been in clean contact. We found no usable measurement for a conducting liner, a residue or a compound's join. As a second code, SIESTA with TBtrans repeated 88 of our smaller junctions in PBEsol, on the same structures and by the same formula. Of those, 53 had a liner or residue, and 81 were drawn at random. It gave no result on 2 more. It hadn't finished 2 more. Our DFT code's whole resistance differed from SIESTA's by a median 1.9%, and by at most 17%.", "adhesion": "Works of adhesion missed our lab check, on 12 similar pairs, nearly all with Cu. Clean cells at 0 K differed from the measurements, most of which were made hot, by 99% of their size on average (10 too high).", "our_tests_of_these_stacks": "In 12 stacks, longer leads with refined k-points moved the resistance by under 4%, but by 9% through graphene. In eight, denser k-points moved the work by under 1%. Relaxing 4 Å more of each lead moved the work by up to 3%, and the resistance by up to 4% in six joins and by 5, 9 and 21% through three crystalline films. In 12 joins drawn at random, a search of twice the effort from another seed found a form over 0.01 J/m² lower once, by 0.02 J/m². Another orientation can change both values far more. ", "limits": "A real join is often rough, mixed or contaminated. A small repeat has no widely spaced misfit dislocations, and fixes the crystals' orientation and strain. Rock-salt TaN is an exception to that test of the relaxed depth. Against most of our conductors the main method rebuilds this face of TaN, which can raise the resistance severalfold or more, while PBEsol often prefers it whole. A real interface needn't reach its lowest form, so the values are only a rough guide to one."}, "layers_in_r²SCAN": {"lower TaN": {"crystal": "rock salt", "surface_cells": 7, "principal_strains_in_the_plane_percent": [1.6, 0.5], "strain_along_the_normal_percent": -1.5}, "upper CuAl2": {"crystal": "θ phase", "surface_cells": 3, "principal_strains_in_the_plane_percent": [-0.5, -1.5], "strain_along_the_normal_percent": 0.9, "least_angle_between_its_closest_rows_of_metal_atoms_and_those_of_the_crystal_below_deg": 17}, "atoms_added_to_the_lower_and_the_upper_lead's_perfect_face": [0, 3]}, "resistance": {"by_method": {"r²SCAN": {"conductance_per_fOhm_m2": 0.156, "perfect_crystal's_ballistic_conductance_per_fOhm_m2": {"lower TaN": 1.67, "upper CuAl2": 0.891}, "percent_of_channels_reflected": {"lower TaN": 90.6, "upper CuAl2": 82.5}, "percent_that_must_reflect_for_want_of_a_channel_at_the_same_wavevector_of_this_cell": {"lower TaN": 47.0, "upper CuAl2": 0.0}, "change_in_the_resistance_on_every_other_k_point_percent": 0.6}, "PBEsol": {"conductance_per_fOhm_m2": 0.1785, "perfect_crystal's_ballistic_conductance_per_fOhm_m2": {"lower TaN": 1.67, "upper CuAl2": 0.911}, "percent_of_channels_reflected": {"lower TaN": 89.3, "upper CuAl2": 80.4}, "percent_that_must_reflect_for_want_of_a_channel_at_the_same_wavevector_of_this_cell": {"lower TaN": 45.0, "upper CuAl2": 0.0}, "change_in_the_resistance_on_every_other_k_point_percent": 0.7}, "LAK": {"conductance_per_fOhm_m2": 0.1441, "perfect_crystal's_ballistic_conductance_per_fOhm_m2": {"lower TaN": 1.66, "upper CuAl2": 0.879}, "percent_of_channels_reflected": {"lower TaN": 91.3, "upper CuAl2": 83.6}, "percent_that_must_reflect_for_want_of_a_channel_at_the_same_wavevector_of_this_cell": {"lower TaN": 47.0, "upper CuAl2": 0.0}, "change_in_the_resistance_on_every_other_k_point_percent": -0.1}, "PBEsol+SOC": {"conductance_per_fOhm_m2": 0.1784, "perfect_crystal's_ballistic_conductance_per_fOhm_m2": {"lower TaN": 1.56, "upper CuAl2": 0.909}, "percent_of_channels_reflected": {"lower TaN": 88.6, "upper CuAl2": 80.4}, "percent_that_must_reflect_for_want_of_a_channel_at_the_same_wavevector_of_this_cell": {"lower TaN": 41.0, "upper CuAl2": 0.0}, "change_in_the_resistance_on_every_other_k_point_percent": 0.7}}, "range_across_methods_as_percent_of_their_mean": 25.3, "what_it_adds_to_a_via_of_10_by_10_nm_in_r²SCAN_ohm": 55.5, "specific_resistance_if_the_join_scattered_every_electron_at_random_from_r²SCAN's_leads_fOhm_m2": 0.861, "from_a_separate_search_with_only_the_TaN's_outer_two_planes_free": {"form": "It's that search's lowest form with whole leads, whereas the given form is rebuilt, so the two differ in more than their depth.", "atoms_added_to_the_lower_and_the_upper_lead's_perfect_face": [0, 0], "doubts": ["Some of these results are doubtful; see the notes after them."], "notes_on_the_results": {"doubts": ["In r²SCAN, PBEsol, LAK and PBEsol+SOC: a crystal's potential in the slab strays from its bulk's by over 0.15 eV somewhere, so the slab may be too short."]}}}, "adhesion": {"lower TaN | upper CuAl2": {"work_of_adhesion_J_m2": {"r²SCAN": 1.7, "PBEsol": 1.87, "RPBE": 1.08}, "work_functions_of_the_parted_faces_in_r²SCAN_eV": {"lower half": 5.31, "upper half": 4.36}}}, "other_low_forms": [{"r²SCAN_energy_over_the_given_form_J_m2": 0.13, "PBEsol_single_point_energy_over_the_given_form_J_m2": 0.042, "RPBE_single_point_energy_over_the_given_form_J_m2": 0.138, "atoms_added_to_the_lower_and_the_upper_lead's_perfect_face": [0, 6], "doubts": ["Some of these results are doubtful; see the notes after them."], "notes": ["It's the lowest relaxed form whose crystals are whole, and rebuilt ones that aren't listed may lie under it."], "notes_on_the_results": {"doubts": ["In r²SCAN: a crystal's potential in the slab strays from its bulk's by over 0.15 eV somewhere, so the slab may be too short."]}}, {"r²SCAN_energy_over_the_given_form_J_m2": 0.168, "doubts": ["Some of these results are doubtful; see the notes after them."], "notes": ["Its crystals are whole."], "notes_on_the_results": {"doubts": ["In r²SCAN: a crystal's potential in the slab strays from its bulk's by over 0.15 eV somewhere, so the slab may be too short."]}}], "with_copper_for_comparison": {"N-terminated rock-salt TaN(111) | Cu(111)": {"work_of_adhesion_J_m2": {"r²SCAN": 1.37, "PBEsol": 1.19, "RPBE": 0.79}, "notes": ["It's that search's lowest form with whole leads, whereas the given form is rebuilt, so the two differ in more than their depth.", "Its TaN's face is rebuilt, and its lowest whole form has 2.51 fΩ m² in r²SCAN.", "In r²SCAN a form that is only 0.008 J/m² higher has 1.32 times this resistance, so the value hangs on which of them forms."]}, "Cu(111) | Al-terminated CuAl2(110)": {"work_of_adhesion_J_m2": {"r²SCAN": 2.43, "PBEsol": 2.59, "RPBE": 1.79}}}, "bonds_and_charges_in_r²SCAN": {"lower TaN | upper CuAl2": {"spacing_of_the_two_first_layers_A": 1.01, "their_ranges_of_heights_A": [0.38, 0.03], "pairs_of_the_two_materials": {"N-Al": {"shortest_A": 1.89, "within_2.3_A": {"per_nm2": 15.0, "mean_A": 1.99}}, "N-Cu": {"shortest_A": 2.03, "within_2.44_A": {"per_nm2": 1.7, "mean_A": 2.03}}, "Ta-Al": {"shortest_A": 2.9, "within_3.19_A": {"per_nm2": 11.7, "mean_A": 3.0}}, "Ta-Cu": {"shortest_A": 2.94, "within_3.32_A": {"per_nm2": 5.0, "mean_A": 2.99}}}, "atoms_at_the_interface": {"lower TaN": {"N": {"atoms": 7, "mean_bader_charge_e": -1.9}, "Ta": {"atoms": 1, "mean_bader_charge_e": 2.31}}, "upper CuAl2": {"Al": {"atoms": 2, "mean_bader_charge_e": 2.21}}}}, "the leads' deeper relaxed planes": {"lower TaN": {"Ta": {"atoms": 13, "mean_bader_charge_e": 1.91}, "N": {"atoms": 14, "mean_bader_charge_e": -1.82}}, "upper CuAl2": {"Al": {"atoms": 12, "mean_bader_charge_e": 1.07}, "Cu": {"atoms": 6, "mean_bader_charge_e": -2.23}}}, "net_bader_charge_e_per_nm2": {"lower TaN": -7.6, "upper CuAl2": 7.6}}, "notes": ["The given form has 3 atoms added to the upper CuAl2's perfect face. That takes diffusion, so a real interface needn't reach it. ", "At the TaN's face with the upper CuAl2, 1 of the outer plane's 7 Ta atoms in a repeat lies 1.4 Å out from its site, beyond the outer N plane's mean height.", "Its work is counted to the lower of two forms of the bare TaN, rebuilt or as cut, and so needn't be that of a quick cleavage. No cut within the TaN was tried, and one may be weaker.", "In r²SCAN, PBEsol, LAK and PBEsol+SOC: a crystal's potential in the slab strays from its bulk's by over 0.15 eV somewhere, so the slab may be too short.", "The TaN's first layer, whose spacing and charges are given, takes in any Ta that lies as far out as some of its N.", "The first layer of a lead with added atoms, whose spacing is given, ends at the widest gap in height that begins within 1 Å of its outermost atom."], "structure": {"about": "The relaxed slab. Its first 21 atoms and its next 21 are perfect crystal, which the lower and the upper lead continue.", "cell_A": [[8.291, 0.0, 0.0], [-4.2113, 7.2174, 0.0], [0.0, 0.0, 34.0]], "atoms_A": [["Ta", 4.666, 4.142, 9.001], ["Ta", 8.256, 0.018, 9.001], ["Ta", -0.655, 3.111, 9.001], ["Ta", -1.275, 6.205, 9.001], ["Ta", 2.316, 2.08, 9.001], ["Ta", 1.695, 5.174, 9.001], ["Ta", 5.286, 1.049, 9.001], ["N", -3.055, 5.864, 7.751], ["N", 0.536, 1.74, 7.751], ["N", -0.084, 4.833, 7.751], ["N", 3.507, 0.709, 7.751], ["N", 2.886, 3.802, 7.751], ["N", 2.266, 6.895, 7.751], ["N", 5.857, 2.771, 7.751], ["Ta", 3.457, 5.523, 6.5], ["Ta", 7.048, 1.399, 6.5], ["Ta", -1.863, 4.492, 6.5], ["Ta", 1.727, 0.368, 6.5], ["Ta", 1.107, 3.461, 6.5], ["Ta", 0.487, 6.554, 6.5], ["Ta", 4.078, 2.43, 6.5], ["Al", 7.161, 0.191, 23.251], ["Al", -1.174, 5.003, 23.251], ["Al", 2.993, 2.597, 23.251], ["Al", 1.564, 5.047, 24.6], ["Al", 5.731, 2.641, 24.6], ["Al", 1.608, 0.236, 24.6], ["Al", 4.423, 0.147, 24.6], ["Al", 4.379, 4.959, 24.6], ["Al", 0.255, 2.553, 24.6], ["Al", -1.174, 5.003, 25.949], ["Al", 2.993, 2.597, 25.949], ["Al", 7.161, 0.191, 25.949], ["Cu", -3.258, 6.206, 26.741], ["Cu", 0.91, 3.8, 26.741], ["Cu", 5.077, 1.394, 26.741], ["Cu", 3.015, 0.191, 26.741], ["Cu", 2.971, 5.003, 26.741], ["Cu", -1.152, 2.597, 26.741], ["Al", 0.888, 6.206, 27.533], ["Al", 5.055, 3.8, 27.533], ["Al", 0.931, 1.394, 27.533], ["N", 0.499, 1.842, 15.027], ["N", 0.143, 4.733, 15.122], ["N", 3.456, 0.502, 15.344], ["N", 2.918, 3.824, 15.033], ["N", 2.289, 6.755, 15.241], ["N", 6.168, 2.915, 15.237], ["N", -3.062, 5.827, 15.07], ["Ta", 6.906, 1.311, 13.948], ["Ta", -1.718, 4.556, 13.878], ["Ta", 1.714, 0.387, 14.307], ["Ta", 1.194, 3.438, 13.733], ["Ta", 0.518, 6.638, 13.968], ["Ta", 4.258, 2.385, 15.408], ["Ta", 3.511, 5.469, 13.838], ["N", -0.641, 2.969, 12.67], ["N", -1.422, 6.404, 12.78], ["N", 2.237, 1.992, 12.692], ["N", 1.738, 5.206, 12.642], ["N", 4.813, 1.589, 13.494], ["N", 4.747, 4.228, 12.709], ["N", 0.041, 0.038, 12.783], ["Ta", 5.753, 2.636, 11.754], ["Ta", -3.093, 5.914, 11.339], ["Ta", 0.506, 1.584, 11.355], ["Ta", -0.151, 4.898, 11.682], ["Ta", 3.653, 0.84, 11.759], ["Ta", 2.989, 3.747, 11.508], ["Ta", 2.19, 7.012, 11.614], ["N", -1.806, 4.389, 10.272], ["N", 1.978, 0.404, 10.25], ["N", 1.096, 3.5, 10.267], ["N", 0.476, 6.551, 10.243], ["N", 4.157, 2.378, 10.212], ["N", 3.342, 5.552, 10.23], ["N", 6.937, 1.431, 10.211], ["Al", 6.933, 0.151, 17.117], ["Al", 1.794, 4.961, 16.179], ["Cu", 5.093, 1.383, 18.163], ["Cu", -1.204, 5.077, 18.199], ["Cu", 0.928, 3.782, 18.224], ["Cu", -1.041, 2.411, 18.365], ["Cu", 2.99, 2.56, 18.089], ["Cu", 3.059, 5.124, 18.234], ["Al", 1.062, 1.358, 19.295], ["Al", 0.9, 6.233, 18.916], ["Al", 5.084, 3.791, 18.843], ["Al", 3.658, 6.252, 20.376], ["Al", -0.49, 3.841, 20.342], ["Al", 3.721, 1.375, 20.311], ["Al", 6.463, 1.309, 20.385], ["Al", -1.916, 6.242, 20.333], ["Al", 2.377, 3.811, 20.309], ["Al", 0.916, 6.234, 21.655], ["Al", 5.04, 3.805, 21.613], ["Al", 0.927, 1.375, 21.927], ["Cu", 3.043, 0.177, 22.476], ["Cu", 2.969, 4.989, 22.487], ["Cu", -1.172, 2.629, 22.476], ["Cu", 5.073, 1.417, 22.489], ["Cu", -3.246, 6.167, 22.502], ["Cu", 0.906, 3.824, 22.441], ["Al", -3.22, 5.929, 16.996], ["Cu", 0.871, 1.334, 16.961], ["Al", 3.179, 0.223, 17.255], ["Al", -0.551, 3.29, 16.209]]}, "run_times": ["r²SCAN relaxation of a bulk crystal, in our DFT code (2 atoms): 6 s on 8 vCPUs (AMD EPYC).", "r²SCAN relaxation of a bulk crystal, in our DFT code (6 atoms): 15 s on 16 vCPUs (AMD EPYC).", "r²SCAN relaxation of the bulk crystals on their common plane lattice, in our DFT code (2 atoms): 214 s on 16 vCPUs (Intel Xeon).", "search for the stack's forms with the learned potentials PET-MAD-XS and PET-MAD, 6 runs (104 to 110 atoms): 573 to 1,351 s each on 16 vCPUs (AMD EPYC, Intel Xeon).", "r²SCAN relaxation of the stack, in our DFT code, 16 runs (101 to 104 atoms): 234 to 2,613 s each on 16 vCPUs (AMD EPYC, Intel Xeon).", "r²SCAN relaxation of the stack, in our DFT code, which ended unfinished (104 atoms): 4,134 s on 16 vCPUs (Intel Xeon).", "r²SCAN single point of a strained bulk crystal, in our DFT code, 2 runs (2 to 6 atoms): 61 to 159 s each on 16 vCPUs (AMD EPYC).", "r²SCAN relaxation of the stack, in our DFT code, 24 runs (104 to 113 atoms): 13 to 112 s each on one H100.", "search at one count of a lead's atoms with the learned potentials PET-MAD-XS and PET-MAD, 11 runs (104 to 118 atoms): 217 to 1,117 s each on 16 vCPUs (AMD EPYC, Intel Xeon).", "r²SCAN single point, in our DFT code, in which at least one calculation stopped for want of memory, 8 runs: 413 to 1,759 s each on 16 vCPUs (AMD EPYC, Intel Xeon).", "r²SCAN single point, in our DFT code, 8 runs (104 to 110 atoms): 50 to 69 s each on one H100.", "r²SCAN relaxation of one of the parted halves, in our DFT code, 2 runs (48 to 56 atoms): 15 to 17 s each on one H100.", "r²SCAN relaxation of one of the parted halves, in our DFT code (56 atoms): 289 s on 16 vCPUs (AMD EPYC).", "r²SCAN single point, in our DFT code, 2 runs (48 to 56 atoms): 296 to 521 s each on 16 vCPUs (AMD EPYC, AMD EPYC 9R45).", "PBEsol relaxation of a bulk crystal, in our DFT code, 2 runs (2 to 6 atoms): 8 to 13 s each on 16 vCPUs (AMD EPYC, Intel Xeon 6975P-C).", "PBEsol single point, in our DFT code, 2 runs (48 to 56 atoms): 112 to 540 s each on 16 vCPUs (AMD EPYC, Intel Xeon).", "RPBE relaxation of a bulk crystal, in our DFT code, 2 runs (2 to 6 atoms): 8 to 21 s each on 16 vCPUs (AMD EPYC, Intel Xeon 6975P-C).", "RPBE single point, in our DFT code, 2 runs (48 to 56 atoms): 116 to 318 s each on 16 vCPUs (AMD EPYC, AMD EPYC 9R45).", "PBEsol single point, in our DFT code, in which at least one calculation stopped for want of memory, 2 runs: 251 to 269 s each on 16 vCPUs (AMD EPYC, Intel Xeon).", "PBEsol single point, in our DFT code, 3 runs (104 to 110 atoms): 36 to 43 s each on one H100.", "RPBE single point, in our DFT code, in which at least one calculation stopped for want of memory, 2 runs: 224 to 417 s each on 16 vCPUs (AMD EPYC, Intel Xeon).", "RPBE single point, in our DFT code, 3 runs (104 to 110 atoms): 33 to 40 s each on one H100.", "PBEsol single point of a strained bulk crystal, in our DFT code (6 atoms): 48 s on 16 vCPUs (AMD EPYC).", "RPBE single point of a strained bulk crystal, in our DFT code (6 atoms): 114 s on 16 vCPUs (Intel Xeon).", "r²SCAN transmission in our DFT code, 6 runs (191 to 218 atoms): 93 to 115 s each on one H100.", "PBEsol transmission in our DFT code, 3 runs (191 to 215 atoms): 84 to 112 s each on one H100.", "LAK transmission in our DFT code, 3 runs (191 to 215 atoms): 104 to 149 s each on one H100.", "PBEsol+SOC transmission in our DFT code, 2 runs (191 to 215 atoms): 505 to 523 s each on one H100.", "r²SCAN single point, in our DFT code (104 atoms): 746 s on 32 vCPUs (AMD EPYC)."]}